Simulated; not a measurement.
{"material": "amorphous SiO₂/largely crystalline HfO₂ with an oxide layer of 50% La and 50% Th", "family": "dipole layers between amorphous silica and largely crystalline hafnia", "design": {"dopant": "Th", "codopant": "La", "share": 50}, "added_cations_1e14_per_cm2": {"La": 3.63, "Th": 3.63}, "method": "Learned potentials made this structure. NEP89 quenched the two films, and PET-MAD relaxed them, and then, with every mass set to 25 u, melted the middle of the stack at 5000 K, held it at 3200 K for 4.5 ps, cooled it to 1400 K in 9 ps and then to 100 K, and relaxed it. r²SCAN at 500 eV (PAW, Γ point, dipole correction) then relaxed it for up to 12 steps, towards 0.12 eV/Å. Atoms tagged 0 stayed where the potentials put them, and those tagged 2 moved as one body. The undoped stacks' and crystalline oxides' values were calculated beforehand in the DFT code, with the same PAW files. A threshold shift is the vacuum step of a blank, which is the same stack with a layer of HfO₂, less this stack's.", "check_against_measurements": "This method missed its check: for six elements, differences between mean shifts were 0.32 V off, where 0.25 was allowed and predicting no change gives 0.44. That supports a large change's direction, and not its size. The other quantities are unchecked. No measured shift was compared for Th.", "limits": "There is no silicon channel, gate metal or fixed charge, and the layer was put at the interface by hand. The potentials have no explicit long-range electrostatics. PET-MAD's energies favour large dipoles more than r²SCAN's do, so it probably exaggerates differences between layers. The slab's free faces can set its gap. The melt's height is fixed by an assumed volume for each oxide, which the added thickness mostly repeats.", "note": "This is one small glass. Its step scatters from glass to glass by 0.6 to 1.2 V, depending on the layer, so only the mean of many is a prediction. A state's shares are as the DFT code divides it among the atoms, and another division would give other shares.", "zero_of_the_shifts": "The blank only adds HfO₂ to HfO₂, which should shift nothing, yet its vacuum step lies 0.26 ± 0.05 V from that of the stack with no layer, for an unknown cause. So the zero of these shifts is unsure by about that much, and those from the blank were mostly more negative than the measured ones.", "threshold_shift_of_all_cells_V": {"mean": -0.472, "standard_error": 0.069, "cells": 128, "mean_from_the_stack_with_no_layer": -0.207}, "r2SCAN": {"vacuum_step_hafnia_less_silica_eV": -0.166, "slab_gap_eV": 4.128, "highest_filled_state_shares": {"Si": 0.0, "O": 0.96, "Hf": 0.04, "La": 0.0, "Th": 0.0}, "lowest_empty_state_shares": {"Si": 0.02, "O": 0.45, "Hf": 0.39, "La": 0.08, "Th": 0.06}, "threshold_shift_V": -1.976, "largest_force_left_eV_per_angstrom": 0.096, "dopants": {"La": {"effective_coordination_number": 5.74, "oxygen_bond_angstrom": 2.456, "share_of_its_oxygens_on_Si": 0.3, "share_of_its_oxygens_on_Hf": 0.7}, "Th": {"effective_coordination_number": 6.22, "oxygen_bond_angstrom": 2.364, "share_of_its_oxygens_on_Si": 0.2, "share_of_its_oxygens_on_Hf": 0.85}}, "Si_O_Si_bridges": 43, "oxygens_on_one_Si": 10, "O_O_bonds": 0}, "structure_from_the_learned_potentials": {"cell_angstrom": [10.5, 10.5, 30.0], "elements": "Si Si O O O Si O Si Si O O Si O O Si O O O O O O Si O O Si Si Si Si O O O Si O O O O Si O Si O O O O O Si O O O Si O O Si O Si O O Si O O O Si O Si O O O O O Si O Si O Hf O Hf O O O O O O O O O Hf Hf Hf Hf O O O O O O O Hf Hf Hf O O O O O Hf Hf O O O O Hf O Hf O O O Hf O Hf Hf O Hf O O Hf O O O O Hf Hf Hf O Hf O O O O O Hf O Hf O O O O La O Th O O O Th O O O O La La Th O O La O O Th O", "tags": "1101001110111000010010110100001001100010000000110111110001011111001110111111111111212121212221121122212222212222121221221212122121211121211112221111111111111111111111", "positions_angstrom": [[10.349, 3.619, 15.214], [5.813, 7.591, 9.757], [6.332, 1.3, 5.384], [3.688, 2.155, 18.228], [5.314, 8.679, 8.592], [4.929, 1.329, 6.238], [1.813, 8.879, 12.503], [7.187, 4.052, 10.5], [0.898, 7.965, 11.542], [9.841, 3.925, 7.112], [5.597, 4.337, 10.352], [7.019, 6.438, 12.243], [2.964, 2.338, 14.819], [1.359, 10.039, 5.631], [8.41, 9.022, 7.579], [3.289, 8.158, 5.811], [5.456, 6.79, 6.608], [7.295, 2.622, 11.263], [3.045, 9.826, 7.824], [9.927, 9.384, 7.15], [4.314, 7.272, 10.359], [8.284, 3.799, 7.573], [3.692, 2.646, 10.486], [10.035, 8.749, 11.112], [10.483, 0.13, 6.276], [1.027, 5.966, 13.646], [7.74, 1.018, 6.159], [6.879, 6.454, 7.302], [4.402, 2.863, 6.318], [0.426, 1.409, 7.146], [9.891, 2.181, 11.572], [3.821, 6.833, 6.59], [3.861, 0.31, 5.548], [7.904, 1.209, 16.192], [10.456, 9.812, 15.545], [8.003, 7.577, 6.974], [0.567, 2.962, 7.538], [3.082, 6.84, 8.069], [0.303, 1.767, 10.257], [7.867, 2.301, 7.145], [8.279, 9.181, 9.171], [9.19, 0.723, 5.405], [6.716, 6.516, 8.921], [3.444, 5.372, 5.964], [4.472, 10.071, 8.597], [1.948, 3.514, 6.963], [8.728, 3.566, 15.156], [4.112, 0.048, 10.104], [2.856, 9.693, 6.194], [2.661, 5.892, 13.639], [10.0, 0.516, 9.606], [2.932, 6.69, 9.674], [6.587, 7.713, 11.184], [8.374, 1.664, 11.981], [8.104, 3.951, 9.165], [0.556, 2.949, 9.156], [3.469, 4.04, 6.914], [1.678, 1.132, 10.807], [7.447, 10.14, 6.941], [6.178, 2.816, 15.333], [4.051, 4.113, 9.974], [1.698, 7.582, 10.155], [7.678, 2.325, 15.005], [7.749, 5.261, 11.382], [3.98, 4.497, 8.419], [5.157, 0.792, 7.772], [2.943, 5.226, 10.451], [8.24, 0.114, 11.472], [3.297, 1.151, 11.002], [7.414, 4.981, 6.877], [9.152, 9.849, 10.352], [0.44, 4.455, 13.953], [7.443, 3.812, 19.8], [9.327, 3.167, 20.858], [6.245, 1.775, 17.557], [6.46, 5.225, 20.757], [3.674, 8.49, 17.554], [2.308, 8.151, 21.003], [0.861, 9.435, 18.252], [6.152, 3.658, 18.227], [8.338, 9.388, 18.515], [9.482, 8.78, 21.034], [2.522, 9.774, 24.607], [5.913, 8.848, 14.091], [2.52, 3.09, 23.081], [4.164, 1.822, 20.409], [6.02, 8.338, 23.087], [2.245, 2.611, 16.781], [4.27, 6.935, 22.601], [0.77, 2.237, 18.258], [9.522, 9.77, 24.612], [7.77, 9.457, 22.794], [2.52, 1.714, 24.554], [4.567, 6.719, 15.631], [2.527, 2.937, 20.946], [4.272, 0.424, 24.179], [10.464, 5.603, 18.107], [0.73, 9.246, 20.251], [2.521, 6.964, 24.557], [0.771, 9.457, 22.791], [0.773, 6.936, 22.6], [10.27, 0.611, 20.018], [0.77, 4.207, 22.789], [6.02, 3.09, 23.082], [7.772, 0.423, 24.18], [2.518, 4.522, 24.608], [7.769, 6.937, 22.601], [7.038, 8.025, 16.448], [4.269, 1.686, 22.598], [7.771, 5.674, 24.18], [0.773, 1.685, 22.596], [9.521, 3.089, 23.081], [8.513, 5.434, 18.764], [6.022, 4.518, 24.611], [6.085, 8.47, 20.995], [4.27, 5.674, 24.182], [7.772, 1.685, 22.597], [1.615, 6.176, 20.73], [0.771, 5.673, 24.179], [9.521, 6.96, 24.554], [0.614, 2.48, 20.263], [4.271, 4.208, 22.793], [5.927, 6.944, 18.691], [9.521, 8.339, 23.085], [7.905, 1.776, 18.761], [4.274, 9.46, 22.79], [9.521, 1.709, 24.55], [3.442, 4.208, 16.456], [2.522, 8.34, 23.084], [5.169, 8.732, 15.883], [0.772, 0.424, 24.177], [0.409, 7.138, 19.58], [7.883, 7.486, 18.15], [3.491, 5.944, 19.956], [6.02, 9.768, 24.616], [0.832, 4.588, 19.68], [9.521, 4.52, 24.608], [3.222, 9.138, 14.868], [5.289, 6.699, 20.625], [5.425, 0.617, 19.206], [3.6, 10.448, 18.132], [6.022, 1.708, 24.549], [7.771, 4.208, 22.791], [6.018, 6.959, 24.556], [8.053, 1.631, 13.562], [7.687, 10.464, 20.535], [5.185, 0.117, 16.715], [9.833, 0.563, 17.532], [2.833, 0.263, 20.0], [0.524, 6.524, 12.191], [0.426, 2.092, 15.399], [1.453, 8.227, 16.385], [2.298, 0.508, 16.636], [5.985, 2.674, 20.898], [1.849, 6.335, 17.49], [0.452, 7.039, 14.714], [8.538, 8.467, 14.702], [4.356, 4.276, 14.356], [2.033, 0.452, 14.184], [5.631, 5.919, 12.91], [8.123, 6.971, 13.247], [4.108, 7.836, 12.975], [9.609, 7.206, 17.079], [0.398, 4.279, 16.598], [4.083, 5.936, 17.647], [3.56, 0.852, 12.54]]}, "structure_after_r2SCAN": {"cell_angstrom": [10.5, 10.5, 30.0], "elements": "Si Si O O O Si O Si Si O O Si O O Si O O O O O O Si O O Si Si Si Si O O O Si O O O O Si O Si O O O O O Si O O O Si O O Si O Si O O Si O O O Si O Si O O O O O Si O Si O Hf O Hf O O O O O O O O O Hf Hf Hf Hf O O O O O O O Hf Hf Hf O O O O O Hf Hf O O O O Hf O Hf O O O Hf O Hf Hf O Hf O O Hf O O O O Hf Hf Hf O Hf O O O O O Hf O Hf O O O O La O Th O O O Th O O O O La La Th O O La O O Th O", "tags": "1101001110111000010010110100001001100010000000110111110001011111001110111111111111212121212221121122212222212222121221221212122121211121211112221111111111111111111111", "positions_angstrom": [[10.548, 4.1, 15.272], [5.844, 7.62, 9.748], [6.332, 1.3, 5.384], [4.317, 2.667, 18.13], [5.314, 8.679, 8.592], [4.929, 1.329, 6.238], [1.991, 9.128, 12.348], [7.235, 4.197, 10.529], [1.032, 8.165, 11.506], [9.841, 3.925, 7.112], [5.626, 4.441, 10.394], [7.212, 6.723, 12.212], [3.298, 2.768, 14.735], [1.359, 10.039, 5.631], [8.41, 9.022, 7.579], [3.289, 8.158, 5.811], [5.456, 6.79, 6.608], [7.354, 2.805, 11.362], [3.045, 9.826, 7.824], [9.927, 9.384, 7.15], [4.369, 7.275, 10.367], [8.284, 3.799, 7.573], [3.784, 2.66, 10.412], [10.102, 8.872, 11.121], [10.483, 0.13, 6.276], [1.384, 6.394, 13.726], [7.74, 1.018, 6.159], [6.879, 6.454, 7.302], [4.402, 2.863, 6.318], [0.426, 1.409, 7.146], [9.93, 2.224, 11.565], [3.821, 6.833, 6.59], [3.861, 0.31, 5.548], [8.309, 1.73, 16.23], [10.947, 10.32, 15.463], [8.003, 7.577, 6.974], [0.567, 2.962, 7.538], [3.082, 6.84, 8.069], [0.343, 1.785, 10.272], [7.867, 2.301, 7.145], [8.279, 9.181, 9.171], [9.19, 0.723, 5.405], [6.716, 6.516, 8.921], [3.444, 5.372, 5.964], [4.472, 10.071, 8.597], [1.948, 3.514, 6.963], [9.05, 3.82, 14.706], [4.115, 0.039, 10.098], [2.856, 9.693, 6.194], [3.003, 6.389, 13.62], [10.058, 0.539, 9.592], [2.968, 6.726, 9.69], [6.679, 7.912, 11.102], [8.405, 1.75, 11.982], [8.104, 3.951, 9.165], [0.556, 2.949, 9.156], [3.469, 4.04, 6.914], [1.741, 1.231, 10.855], [7.447, 10.14, 6.941], [6.506, 3.213, 15.33], [4.094, 4.16, 9.979], [1.744, 7.66, 10.111], [7.957, 2.63, 14.915], [7.81, 5.454, 11.346], [3.98, 4.497, 8.419], [5.157, 0.792, 7.772], [2.96, 5.251, 10.447], [8.222, 0.232, 11.394], [3.368, 1.198, 10.986], [7.414, 4.981, 6.877], [9.159, 9.907, 10.336], [0.896, 4.888, 14.139], [7.867, 4.502, 19.78], [9.78, 3.856, 20.828], [6.636, 2.398, 17.563], [6.83, 5.902, 20.744], [4.052, 9.011, 17.592], [2.798, 8.86, 20.993], [1.224, 10.133, 18.232], [6.538, 4.351, 18.191], [8.753, 10.079, 18.498], [9.986, 9.474, 21.018], [3.017, 10.488, 24.589], [6.064, 9.332, 14.029], [3.014, 3.804, 23.063], [4.652, 2.429, 20.43], [6.514, 9.053, 23.069], [2.792, 3.013, 16.767], [4.765, 7.65, 22.583], [1.344, 2.966, 18.25], [10.016, 10.484, 24.594], [8.264, 10.172, 22.776], [3.014, 2.428, 24.536], [5.027, 7.178, 15.738], [3.042, 3.601, 20.902], [4.767, 1.139, 24.161], [10.813, 6.189, 18.138], [1.214, 9.959, 20.23], [3.015, 7.678, 24.539], [1.265, 10.172, 22.773], [1.268, 7.651, 22.582], [10.732, 1.332, 19.972], [1.265, 4.922, 22.771], [6.515, 3.805, 23.064], [8.266, 1.138, 24.162], [3.012, 5.237, 24.59], [8.263, 7.652, 22.583], [7.512, 8.598, 16.366], [4.764, 2.401, 22.58], [8.265, 6.388, 24.162], [1.267, 2.4, 22.578], [10.015, 3.804, 23.063], [8.886, 6.192, 18.873], [6.516, 5.233, 24.592], [6.581, 9.172, 20.972], [4.764, 6.388, 24.164], [8.266, 2.4, 22.579], [2.072, 6.895, 20.707], [1.266, 6.388, 24.161], [10.015, 7.675, 24.536], [1.094, 3.198, 20.253], [4.765, 4.922, 22.775], [6.327, 7.615, 18.637], [10.015, 9.054, 23.067], [8.328, 2.507, 18.73], [4.768, 10.174, 22.772], [10.015, 2.424, 24.532], [3.812, 4.683, 16.403], [3.016, 9.054, 23.066], [5.593, 9.181, 15.865], [1.266, 1.139, 24.159], [0.946, 7.857, 19.5], [8.286, 8.181, 18.146], [3.932, 6.632, 19.93], [6.514, 10.482, 24.598], [1.24, 5.286, 19.736], [10.016, 5.235, 24.59], [3.439, 9.533, 14.875], [5.728, 7.426, 20.591], [5.929, 1.201, 19.267], [4.169, 10.947, 18.166], [6.516, 2.422, 24.531], [8.266, 4.922, 22.773], [6.512, 7.673, 24.538], [8.144, 1.684, 13.576], [8.165, 11.178, 20.534], [5.694, 0.569, 16.77], [10.251, 1.248, 17.547], [3.31, 0.897, 19.989], [0.71, 6.781, 12.291], [0.793, 2.674, 15.634], [1.884, 8.715, 16.537], [2.82, 0.975, 16.662], [6.463, 3.341, 20.877], [2.235, 6.695, 17.408], [0.822, 7.502, 14.77], [9.161, 8.651, 14.7], [4.673, 4.74, 14.298], [2.296, 0.877, 14.259], [5.835, 6.291, 12.933], [8.331, 7.323, 13.154], [4.332, 8.376, 12.904], [10.029, 7.858, 17.108], [-0.016, 4.917, 16.653], [4.572, 6.317, 17.689], [3.756, 0.927, 12.498]]}, "run_times": ["melt and quench of 2 cells with the learned potential PET-MAD, 64 runs (166 atoms): 2,621 to 6,286 s each on 4 vCPUs (AMD EPYC, Intel Xeon).", "r²SCAN relaxation, 128 runs (166 atoms): 142 to 2,035 s each on 16 vCPUs (AMD EPYC, Intel Xeon).", "HSE06 single point, 4 runs (166 atoms): 445 to 639 s each on 16 vCPUs (AMD EPYC)."]}